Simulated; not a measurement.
{"formula": "BaAu3GaAl", "space_group": "Cmcm", "property": "electric field gradients and quadrupole couplings", "method": {"name": "r²SCAN", "program": "dft", "known_error": "These runs use's own PAW data, which differ from the ground state's."}, "notes": ["The gradients are for atoms at rest. Vzz is the tensor's principal value of largest size. A coupling is the size of eQVzz/h, for the isotope's tabulated quadrupole moment Q (Stone, IAEA, INDC(NDS)-0833, 2021). A site's number counts its element's sites in the structure's order.", "Spin–orbit coupling is left out, which can move the gradients at and beside Au. In our tests it moved some heavy elements' by next to nothing, and Bi's in Bi₂Se₃ by over half."], "caution": "Some of these results are doubtful; see the notes after them.", "structure": {"cell": {"a": 6.862, "b": 13.23, "c": 6.534}, "sites": [["Ba", "4c", 0, 0.2351, 0.25], ["Au", "4c", 0, 0.7145, 0.25], ["Au", "8e", 0.2195, 0, 0], ["Ga", "4c", 0, 0.9031, 0.25], ["Al", "4c", 0, 0.5276, 0.25]], "relaxed_in": "r²SCAN", "starting_structure": "a calculated one from the Alexandria database"}, "values": {"sites": {"Ba": {"Vzz_1e21_V_per_m2": -2.22, "asymmetry": 0.88, "isotope": "137Ba", "quadrupole_coupling_size_MHz": 12.7, "highest_NQR_line_MHz": 7.1}, "Au1": {"Vzz_1e21_V_per_m2": -43.8, "asymmetry": 0.14, "Vzz_axis": "along b (along its bonds to Al and Ga)", "isotope": "197Au", "quadrupole_coupling_size_MHz": 579, "highest_NQR_line_MHz": 290}, "Au2": {"Vzz_1e21_V_per_m2": 20.2, "asymmetry": 0.49, "Vzz_axis": "at 70° to its shortest bond (to Al)", "isotope": "197Au", "quadrupole_coupling_size_MHz": 267, "highest_NQR_line_MHz": 139}, "Ga": {"Vzz_1e21_V_per_m2": 4.1, "asymmetry": 0.89, "isotope": "69Ga", "quadrupole_coupling_size_MHz": 17.0, "highest_NQR_line_MHz": 9.54}, "Al": {"Vzz_1e21_V_per_m2": -1.61, "asymmetry": 0.14, "isotope": "27Al", "quadrupole_coupling_size_MHz": 5.72, "highest_NQR_line_MHz": 1.71}}}, "ground_state": {"method": "r²SCAN", "program": "dft", "energy_above_hull_meV_per_atom": 112, "magnetic_order": "none"}, "notes_on_the_results": {"notes": ["By Löwdin's projections in the DFT code, Au1's d orbitals hold 9.68 electrons, and dxy + dx²−y² − (dxz + dyz)/2 − dz² is +0.09, with z along the axis of Vzz; Au2's d orbitals hold 9.63 electrons, and dxy + dx²−y² − (dxz + dyz)/2 − dz² is −0.10, with z along the axis of Vzz. These counts move charge from anions to cations, so they compare only between sites with like neighbours, and to about 0.03 electron. A positive imbalance makes Vzz more positive, but uneven p orbitals, which aren't counted, often outweigh it.", "The gradient at Au1 and Au2 is less sure than the known error says. Those of linear gold(I) were 11 to 38% too small, and those of square-planar gold(III) up to 1.9 mm/s off, most of all where the measured one is near zero.", "At Ba, Ga and Al, a coarser mesh of k-points may change the gradient by up to a quarter, or by 0.04 × 10²¹ V/m² where it is small.", "Where the asymmetry is near 1, Vzz's sign and axis say little."]}, "run_times": {"this_property": ["r²SCAN single point with electric field gradients (12 atoms, 640 k-points): 2.0 min on 4 vCPUs (Intel Xeon).", "r²SCAN single point with electric field gradients on a coarser k-mesh as a check (12 atoms, 336 k-points): 1.8 min on 4 vCPUs (Intel Xeon).", "r²SCAN single point (12 atoms, 336 k-points): 33 s on 16 vCPUs (Intel Xeon).", "Together these used 24 vCPU-minutes."]}}